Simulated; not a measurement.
{"formula": "Pb2V3O9", "space_group": "Cc", "property": "band gap and magnetic moments under pressure", "method": {"name": "r²SCAN+U (U = 1 eV on V), from cells of slightly less and more volume with the shape and atoms relaxed, at 0 K", "program": "dft", "known_error": "In our tests of r²SCAN on nine mostly stiff crystals without moments, the gap's dE/d ln V was on average 1.0 eV from the measured one and its dE/dP 7 meV per GPa, though a soft crystal's error per GPa can be many times that, and those tests say nothing of a magnet's slopes."}, "notes": ["The slopes leave out spin–orbit coupling, which can change them.", "The remaining notes are on the crystal's structure and ground state.", "r²SCAN+U can choose the wrong magnetic order, or give one to a crystal that really has none.", "A U can give moments to a compound with one d electron that really has none, as it does the metal SrVO₃, and VO₂, whose ions really pair."], "caution": "Some of these results are doubtful; see the notes after them.", "values": {"gap_slope_with_pressure_meV_per_GPa": null, "gap_slope_with_log_volume_eV": null, "least_direct_gap_slope_with_log_volume_eV": null, "log_moment_slope_with_log_volume": null, "hydrostatic_bulk_modulus_GPa": null}, "structure": {"cell": {"a": 7.636, "b": 16.373, "c": 7.039, "beta": 119.46}, "sites": [["Pb", "4a", 0.0112, 0.0473, 0.0304], ["Pb", "4a", 0, 0.3795, 0.5], ["V", "4a", 0.0477, 0.4197, 0.0172], ["V", "4a", 0.3284, 0.2554, 0.2998], ["V", "4a", 0.537, 0.3388, 1.0073], ["O", "4a", 0.1499, 0.0974, 0.7269], ["O", "4a", 0.2064, 0.4789, 0.9799], ["O", "4a", 0.1873, 0.3613, 0.2534], ["O", "4a", 0.2067, 0.2203, 0.4773], ["O", "4a", 0.3786, 0.275, 0.0497], ["O", "4a", 0.3898, 0.0179, 0.5479], ["O", "4a", 0.4067, 0.1412, 0.2843], ["O", "4a", 0.4166, 0.4003, 0.7841], ["O", "4a", 0.5408, 0.2868, 0.5082]], "relaxed_in": "r²SCAN+U (U = 1 eV on V)", "starting_structure": "a measured one from the Crystallography Open Database"}, "ground_state": {"method": "r²SCAN+U", "program": "dft", "energy_above_hull_meV_per_atom": 5, "band_gap_eV": 1.52, "band_gap_with_spin_orbit_eV": 1.51, "magnetic_order": "antiferromagnetic"}, "notes_on_the_results": {"notes": ["Under pressure the cell has a strain that costs next to nothing, so no slope is given.", "Its elastic constants didn't settle whether the structure is mechanically stable, and these results are for it with its symmetry kept."]}, "run_times": {"this_property": ["r²SCAN+U relaxation in a fixed cell, 7 runs (56 atoms, 60 k-points, spin-polarised): from 6.1 min (5 steps) to 47 min (11 steps) on 16 vCPUs, summing to 2.3 h."]}}